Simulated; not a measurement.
{"series": "Two layers of MoSi₂N₄, parallel", "what_changes": "the vertical pressure", "about": "These values are gathered from the members' own records, and the series may have further members that aren't given here. A pair of members is compared in the methods that have both. The methods disagree on it if two put it in opposite orders, each by more than any stated margin, and it's otherwise too close to tell if one is within that margin. Signs are counted likewise. A percentage is null where the mean size is within the margin. Agreement between methods doesn't show that they're right.", "quantities": [{"quantity": "the size of the change in the potential's step between the two hollow stackings, in mV", "methods_and_checks": ["Plane-wave PAW DFT in VASP, for free-standing layers with static nuclei, each in its method's own structure. Any values in HSE06 or the RPA are instead single points on the r²SCAN+rVV10 structures. Each layer's type of structure is assumed, and it may never have been made in that form. r²SCAN+rVV10's steps are 10% off measured ones in bilayers and 20% in thicker stacks, for BN and dichalcogenides. It puts MoS₂'s above those of WS₂, MoSe₂ and WSe₂, where the one study of all four puts it lowest. Barriers, binding energies and gaps weren't checked against measurements, and the one wall's width that was is 51% too large. "], "members": [{"member": "0 GPa", "r²SCAN+rVV10": 258.7, "LDA": 271.2, "HSE06-D3(BJ)": 251.1}, {"member": "1 GPa", "r²SCAN+rVV10": 318.7, "LDA": 356.7, "HSE06-D3(BJ)": 309.7}, {"member": "2 GPa", "r²SCAN+rVV10": 373.3, "LDA": 427.8, "HSE06-D3(BJ)": 366.4}, {"member": "4 GPa", "r²SCAN+rVV10": 478.6, "LDA": 556.1, "HSE06-D3(BJ)": 473.2}, {"member": "8 GPa", "r²SCAN+rVV10": 662.6, "LDA": 775.0, "HSE06-D3(BJ)": 659.5}], "agreement": {"margin": 1.0, "all methods": {"on_each_member's_sign": {"agree": 5, "disagree": 0}, "on_each_pair's_order": {"agree": 10, "disagree": 0}}, "LDA against r²SCAN+rVV10": {"on_each_member's_sign": {"agree": 5, "disagree": 0}, "on_each_pair's_order": {"agree": 10, "disagree": 0}, "mean_difference": 59.0, "mean_absolute_difference_as_percent_of_the_mean_size": 14.1, "mean_absolute_difference_in_changes_between_members_as_percent_of_their_mean_size": 24.7}, "HSE06-D3(BJ) against r²SCAN+rVV10": {"on_each_member's_sign": {"agree": 5, "disagree": 0}, "on_each_pair's_order": {"agree": 10, "disagree": 0}, "mean_difference": -6.4, "mean_absolute_difference_as_percent_of_the_mean_size": 1.5, "mean_absolute_difference_in_changes_between_members_as_percent_of_their_mean_size": 1.4}}}, {"quantity": "the barrier to sliding out of the lower hollow, in meV per cell"}, {"quantity": "the spacing in the lower hollow, in Å", "methods_and_checks": ["Plane-wave PAW DFT in VASP, for free-standing layers with static nuclei, each in its method's own structure. Any values in HSE06 or the RPA are instead single points on the r²SCAN+rVV10 structures. Each layer's type of structure is assumed, and it may never have been made in that form. r²SCAN+rVV10's steps are 10% off measured ones in bilayers and 20% in thicker stacks, for BN and dichalcogenides. It puts MoS₂'s above those of WS₂, MoSe₂ and WSe₂, where the one study of all four puts it lowest. Barriers, binding energies and gaps weren't checked against measurements, and the one wall's width that was is 51% too large. "], "members": [{"member": "0 GPa", "r²SCAN+rVV10": 2.996, "LDA": 2.999}, {"member": "1 GPa", "r²SCAN+rVV10": 2.911, "LDA": 2.881}, {"member": "2 GPa", "r²SCAN+rVV10": 2.842, "LDA": 2.801}, {"member": "4 GPa", "r²SCAN+rVV10": 2.737, "LDA": 2.687}, {"member": "8 GPa", "r²SCAN+rVV10": 2.6, "LDA": 2.541}], "agreement": {"margin": 0.005, "all methods": {"on_each_member's_sign": {"agree": 5, "disagree": 0}, "on_each_pair's_order": {"agree": 10, "disagree": 0}}, "LDA against r²SCAN+rVV10": {"on_each_member's_sign": {"agree": 5, "disagree": 0}, "on_each_pair's_order": {"agree": 10, "disagree": 0}, "mean_difference": -0.0354, "mean_absolute_difference_as_percent_of_the_mean_size": 1.3, "mean_absolute_difference_in_changes_between_members_as_percent_of_their_mean_size": 14.9}}}, {"quantity": "the gap in the hollow that is lower in r²SCAN+rVV10, in eV", "methods_and_checks": ["Plane-wave PAW DFT in VASP, for free-standing layers with static nuclei, each in its method's own structure. Any values in HSE06 or the RPA are instead single points on the r²SCAN+rVV10 structures. Each layer's type of structure is assumed, and it may never have been made in that form. r²SCAN+rVV10's steps are 10% off measured ones in bilayers and 20% in thicker stacks, for BN and dichalcogenides. It puts MoS₂'s above those of WS₂, MoSe₂ and WSe₂, where the one study of all four puts it lowest. Barriers, binding energies and gaps weren't checked against measurements, and the one wall's width that was is 51% too large. "], "members": [{"member": "0 GPa", "r²SCAN+rVV10": 1.767, "LDA": 1.596, "HSE06": 2.246}, {"member": "1 GPa", "r²SCAN+rVV10": 1.723, "LDA": 1.537, "HSE06": 2.201}, {"member": "2 GPa", "r²SCAN+rVV10": 1.679, "LDA": 1.484, "HSE06": 2.157}, {"member": "4 GPa", "r²SCAN+rVV10": 1.595, "LDA": 1.387, "HSE06": 2.07}, {"member": "8 GPa", "r²SCAN+rVV10": 1.444, "LDA": 1.213, "HSE06": 1.915}], "agreement": {"margin": 0.02, "all methods": {"on_each_member's_sign": {"agree": 5, "disagree": 0}, "on_each_pair's_order": {"agree": 10, "disagree": 0}}, "LDA against r²SCAN+rVV10": {"on_each_member's_sign": {"agree": 5, "disagree": 0}, "on_each_pair's_order": {"agree": 10, "disagree": 0}, "mean_difference": -0.198, "mean_absolute_difference_as_percent_of_the_mean_size": 12.1, "mean_absolute_difference_in_changes_between_members_as_percent_of_their_mean_size": 18.3}, "HSE06 against r²SCAN+rVV10": {"on_each_member's_sign": {"agree": 5, "disagree": 0}, "on_each_pair's_order": {"agree": 10, "disagree": 0}, "mean_difference": 0.476, "mean_absolute_difference_as_percent_of_the_mean_size": 29.0, "mean_absolute_difference_in_changes_between_members_as_percent_of_their_mean_size": 2.5}}}, {"quantity": "a lone shear wall's width in the continuum model, in nm", "methods_and_checks": ["Plane-wave PAW DFT in VASP, for free-standing layers with static nuclei, each in its method's own structure. Any values in HSE06 or the RPA are instead single points on the r²SCAN+rVV10 structures. Each layer's type of structure is assumed, and it may never have been made in that form. r²SCAN+rVV10's steps are 10% off measured ones in bilayers and 20% in thicker stacks, for BN and dichalcogenides. It puts MoS₂'s above those of WS₂, MoSe₂ and WSe₂, where the one study of all four puts it lowest. Barriers, binding energies and gaps weren't checked against measurements, and the one wall's width that was is 51% too large. "], "members": [{"member": "0 GPa", "r²SCAN+rVV10": 7.2, "LDA": 7.88}, {"member": "1 GPa", "r²SCAN+rVV10": 6.36, "LDA": 6.57}, {"member": "2 GPa", "r²SCAN+rVV10": 5.78, "LDA": 5.8}, {"member": "4 GPa", "r²SCAN+rVV10": 5.02, "LDA": 4.89}, {"member": "8 GPa", "r²SCAN+rVV10": 4.12, "LDA": 3.94}], "agreement": {"margin": 0.05, "all methods": {"on_each_member's_sign": {"agree": 5, "disagree": 0}, "on_each_pair's_order": {"agree": 10, "disagree": 0}}, "LDA against r²SCAN+rVV10": {"on_each_member's_sign": {"agree": 5, "disagree": 0}, "on_each_pair's_order": {"agree": 10, "disagree": 0}, "mean_difference": 0.12, "mean_absolute_difference_as_percent_of_the_mean_size": 4.3, "mean_absolute_difference_in_changes_between_members_as_percent_of_their_mean_size": 27.5}}}]}